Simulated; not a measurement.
{"formula": "RaCrF4", "space_group": "I4/mcm", "property": "orbital make-up of the electronic states", "method": {"name": "r²SCAN+U (U = 1 eV on Cr), with Löwdin's projections of the states", "program": "our DFT code", "known_error": "In our tests on eleven compounds of Cr to Ni, VASP's U, which acts on other orbitals than our DFT code's, gave the d states 1 to 9 points more of the valence edge, in one made the lowest empty state another band's, and moved the d states' centre up by up to 0.4 eV and the anion's p down by up to 0.6 in the five where those were compared, while another choice of orbitals often changes a share by 10 to 60% of itself."}, "notes": ["Our DFT code projects the states on free atoms' orbitals, made orthogonal by Löwdin's method, and our own script averages over energy, so counts and shares are approximate.", "A shell's centre is the mean energy of the middle 80% of its filled states, over all its element's atoms, and its marks are the means around their 10% and 90% points. Its count includes its share of the bonds, so a formally empty shell has one too.", "What a shell has below the lowest energy that is counted, as in the 2s bands of N, O and F, is left out, so its count can be short.", "Energies are from the valence-band top, and states are counted down to −12 eV. A shell may have gaps between its marks, so its centre is a mean and needn't be a level. Weight in a distant band can pull a mark far out, and the centre too.", "The U lowers the filled states of the shell that it acts on and raises the empty ones, so these figures depend on its size.", "The shares of the highest filled and the lowest empty state are means over any states that are degenerate with them. Those within 0.3 eV can differ, since a flatter band nearby can outweigh that state.", "The empty d shell of Ra is projected on for the shares, and not for the counts.", "The d shell of Ra is wide enough to take in part of the neighbours' states, so its weight in the filled states can be too high.", "The values leave out spin–orbit coupling.", "The remaining notes are on the crystal's structure and ground state.", "Nearly all the compounds of Ra from which the hull is built are copies of like elements' compounds, so a missing competing phase is likelier than usual.", "In our tests on five chlorides and bromides, the gap in r²SCAN with a U was up to 1.5 eV too narrow. We have tested no fluoride, whose gap may be several eV too narrow.", "r²SCAN+U can choose the wrong magnetic order, or give one to a crystal that really has none."], "caution": "Some of these results are doubtful; see the notes after them.", "values": {"filled_shells": {"Cr 3d": {"electrons_per_atom": 4.3, "centre_eV": -0.84, "lower_mark_eV": -5.1, "upper_mark_eV": 0.0}, "F 2p": {"electrons_per_atom": 5.8, "centre_eV": -4.52, "lower_mark_eV": -5.5, "upper_mark_eV": -3.7}}, "shares_within_0.3_eV_of_the_valence_band_top_percent": {"Cr 3d": 85, "F 2p": 10, "Ra 6d": 1, "the rest": 4}, "shares_within_0.3_eV_of_the_conduction_band_bottom_percent": {"Cr 3d": 23, "Ra 6d": 7, "F 2p": 3, "the rest": 67}, "shares_of_the_highest_filled_state_percent": {"Cr 3d": 83, "F 2p": 6, "Ra 6d": 1, "the rest": 10}, "shares_of_the_lowest_empty_state_percent": {"Cr 3d": 17, "Ra 6d": 5, "F 2p": 1, "the rest": 77}}, "structure": {"cell": {"a": 6.179, "c": 11.374}, "sites": [["Ra", "4a", 0, 0, 0.25], ["Cr", "4d", 0, 0.5, 0], ["F", "16l", 0.1605, 0.6605, 0.1204]], "relaxed_in": "r²SCAN+U (U = 1 eV on Cr)", "starting_structure": "a calculated one, made by putting other elements into a structure from the Materials Project or the Crystallography Open Database, with its cell estimated from like compounds, by learned potentials and a fit to DFT's volumes"}, "ground_state": {"method": "r²SCAN+U", "program": "our DFT code", "energy_above_hull_meV_per_atom": 68, "magnetic_order": "antiferromagnetic", "kind_of_order_is_decided_in_this_method": false}, "notes_on_the_results": {"notes": ["The rest of the states lies in shells that aren't named, such as most elements' outer s, or in no orbital, as between the atoms. At the conduction-band bottom it is so large that the named shells are a poor description. Most metals' empty p shells aren't projected on, so their neighbours' counts and shares take in part of that weight.", "The remaining notes are on the crystal's structure and ground state.", "The lowest calculated mixture of competing phases rests on the fitted energy of Cr, with which that metal's compounds are usually off by 0.1 eV for each of its atoms, and seldom by over 0.3. Alloys and other metal-rich compounds of Cr are left out in r²SCAN+U, and one of them might lower the mixture.", "The magnetic order is undecided, since the lowest states are too close to rank with confidence.", "The gap depends on the order: in r²SCAN+U and on the same k-points, another state, with a net moment of 4.0 μB per formula unit, has a gap that is 0.31 eV narrower.", "The electrons with a U may settle in several states, and this is the lowest that a search found in this cell."]}, "run_times": {"this_property": ["Our DFT code, r²SCAN+U single point with density of states, 2 runs (12 atoms, 5×5×5 k-mesh, 10×10×10 k-mesh for the density of states, spin-polarised): 39 to 57 s each on 16 vCPUs (Intel Xeon).", "Of these, the runs added for the analysis of the shells (methods run: r²SCAN+U) used 10 vCPU-minutes.", "Of these, the runs added for the analysis of the band edges (methods run: r²SCAN+U) used 15 vCPU-minutes.", "A calculation may also rest on runs that weren't added for it."]}}